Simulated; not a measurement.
{"defect": "a vacancy of Si", "place": "3.7 Å into the Si from interface 1, Si(111) under Si₃N₄", "stack": "Si₃N₄ on Si(111)", "series": ["the Si vacancy in a stack of Si₃N₄ on Si(111), by its depth at interface 1, Si(111) under Si₃N₄"], "model": "The clean cell has 280 atoms and is 11.5 × 13.3 Å in the plane. It repeats 15 Å of Si and 12 Å of amorphous Si₃N₄, with no vacuum. In the plane the Si has r²SCAN's lattice constant (a = 5.444 Å). The film is one small network of about 2.8 g/cm³, which stands in for the glass. 15% of its atoms are H, which its band edges and permittivity leave out. The channel's atoms with one, two and three bonds to N number 11, 0 and 0 at interface 1, and 11, 0 and 0 at interface 2. The cell has one twofold N atom and one fourfold N atom. The cell is one of 48 networks that were annealed by switching bonds under a model of springs, with 25 H atoms on chosen sorts of site. The learned potential PET-MAD relaxed the lowest, and r²SCAN chose among eight for a low energy, a clean gap, a small field in the channel and a usual density. The cell was aged until 47 anneals and pushes with PET-MAD proposed nothing that r²SCAN put 0.01 eV lower. r²SCAN then relaxed its atoms and its period. A real interface has many local structures, and this is only one.", "method": "Plane-wave PAW DFT in our DFT code, with waves that fade out about a cutoff of 510 eV and end at 561, the one k-point (¼, ¼, ¼) and 0.01 eV of Gaussian smearing. The meta-GGA r²SCAN and the screened hybrid HSE06 each relaxed all the atoms, at a fixed lattice. The learned potential PET-MAD, which knows no charge, relaxed 66 starts near this site and proposed 28 forms. Rough neutral single points, and then the relaxed states' orbitals, suggested which charges could be stable with the Fermi level between about -0.2 and 1.4 eV on HSE06's scale below. No charge past ±4 was tried, nor past ±2 in a cell that differs from the clean one only by an O atom or an added H. r²SCAN relaxed the likeliest forms, and some that were built by rule, with the charge +2, +1, 0, −1, −2, −3 or −4. In each charge that it held, it also relaxed any new form among the lowest two that another learned potential found from those forms and 32 or more distortions. That search had two rounds, whose starts and forms are counted together, repeats included. The second had more and other distortions, and handed up to twice as many forms to r²SCAN. HSE06 relaxed the lowest of them and further starts, with the charge +2, +1, 0, −1 or −2. Each charge's lowest state was then solved again, in every functional, with a free spin and a search for lower electronic states. A charge counts only if it stays at the defect. Its periodic images are removed by this study's own solution of Komsa and Pasquarello's model, with a Gaussian charge and a fitted dipole between layers of calculated permittivity, lined up at the far atoms. As a check, HSE06 relaxed each state again in a cell of twice the area, without that search. A layer's band edges are calculated apart, in the same functional on a k-mesh, and lined up by the potential at its inner atoms. They are the bulk material's, and lack a thin layer's confinement, though a monolayer's are those of the lone sheet. A crystal's have r²SCAN's shift from spin–orbit coupling, which nothing else has, and a glass's lie in the tails of its bands. No energy has vibrations or temperature.", "known_errors": "Against 10 measured levels of dangling bonds at Si and SiC under SiO₂, HSE06 was 0.58 eV off on average (28% of the gap). That failed our check, as it did no better between like cases than predicting no change. On Si its +1/0 levels were on average 0.31 eV too low (28%), and its 0/−1 levels 0.13 eV too high (12%). On SiC those of a C adatom over a second-layer C, which may not be the measured centre, were 2.01 eV too high (62%). Against 46 measured levels of main-group defects in bulk crystals, placed in the middle of such stacks' channels, HSE06 gave a value for 43, and was 0.13 eV off on average (7% of the gap). That missed our marks, but beat predicting no change between like cases. Against 24 measured levels of transition metals placed likewise, HSE06 was 0.18 eV off on average (13% of the gap). That passed our check. Against 9 measured levels in insulators, which are less surely assigned, HSE06 gave a value for 7, and was 0.54 eV off on average (8% of the insulator's calculated gap), mostly too low. That missed our marks, but beat predicting no change between like cases. Against 36 measured valence offsets at insulators, HSE06 was 0.73 eV off on average (36% of their size), mostly too low. That missed our marks, but beat predicting no change between like cases. HSE06's isotropic hyperfine couplings were a median of 22% from 9 measured ones. That missed our marks, but beat predicting no change between like cases. This stack's HSE06 barrier for holes from Si into amorphous Si₃N₄, as a mean over its interfaces, is 0.50 eV (26%) under the median of 5 laboratories' measurements. This stack's HSE06 barrier for electrons from the valence edge of Si into amorphous Si₃N₄, as a mean over its interfaces, is 0.13 eV (4%) under one laboratory's measurement. At the nitride's K centre (a dangling bond on Si with three N behind it), HSE06 had the neutral's spin on that Si, as measured, at 6 of 6 sites, and the measured negative U at 2 of 6 sites (with no value at 1). The mean of its two levels was 1.22 eV too low (27% of the gap). This is no independent check. A 4×4 k-mesh moved r²SCAN's formation energies of seven defects by up to 0.03 eV (about 1%) in a stack on Si that is 12 Å wide, and a Si vacancy's by 0.18 eV (about 5%) in one of 11 Å. The search for forms had one round unless the method says two, and it can miss a lower one, above all in a glass. After one round, a harder search put some charge over 0.1 eV lower in r²SCAN in 18 of 70 random defects, by 0.55 eV on average (19% of those formation energies) and up to 1.3. After two, a third round did so in 8 of 50 others, by 0.47 eV on average (23% of those formation energies) and up to 1.0. A state with fewer than two unpaired electrons had our DFT code's light search for lower electronic states, and its standard one lowered none of 180 such states. In 139 defects, VASP's r²SCAN levels on the same structures differed by 0.02 eV on average (0.8% of the first layer's HSE06 gap).", "notes": ["In HSE06's charge +1, 0, −1 and −2 one of the stack's own H atoms has left its bond (N149–H150), which makes another defect. Its energy and levels include that reaction.", "At a level outside the gap of Si, one of the two charges would in time give its carrier to those bands. It stays at the defect here, since this thin cell's gap is wider or its own atoms hold it."], "conventions": "Edges, levels and orbitals count from each functional's own valence edge of Si, where that layer comes nearest to the defect. A formation energy has the Fermi level there, and exchanges atoms with Si. A solid element has its r²SCAN structure, a dense k-mesh, and no spin unless it's Cr, Mn, Fe, Co or Ni. Atoms keep their numbers in the clean stack. The near atoms' places count from the defect's centre, with z across the layers. Each is at its periodic image nearest that, so a bond may cross the cell's edge. An IAO charge is an atom's charge in our DFT code's intrinsic atomic orbitals. A distortion includes any shift of whole layers against each other, which so small a cell can exaggerate.", "the_site_in_the_clean_stack_in_HSE06": {"atoms": [{"atom": "Si86", "bonds_angstrom": ["Si 2.379", "Si 2.391", "Si 2.396", "Si 2.476"], "bond_angles_degrees": [104.2, 106.8, 107.8, 111.4, 112.6, 113.5], "iao_charge": 0.0}], "distances_between_its_neighbours_angstrom": [3.78, 3.83, 3.86, 4.01, 4.05, 4.07]}, "band_edges_eV": {"HSE06": {"Si": {"valence": 0.0, "conduction": 1.13}, "amorphous Si₃N₄": {"valence": -1.47, "conduction": 2.98}}, "HISS": {"Si": {"valence": 0.0, "conduction": 1.41}, "amorphous Si₃N₄": {"valence": -1.75, "conduction": 3.53}}, "TASK": {"Si": {"valence": 0.0, "conduction": 1.0}, "amorphous Si₃N₄": {"valence": -1.36, "conduction": 3.15}}, "r²SCAN": {"Si": {"valence": 0.0, "conduction": 0.76}, "amorphous Si₃N₄": {"valence": -1.14, "conduction": 2.42}}, "G₀W₀ from HSE06, in the bulk crystal, on HSE06's scale, with no like correction to the defect's levels": {"known_error": "G₀W₀'s edges aren't shown to be better than the hybrids'. It has no vertex terms or vibrations, its gap of Si is 1.41 eV, or 26% over the 1.12 measured at room temperature, and a start from r²SCAN made seven crystals' gaps 6 to 15% narrower.", "Si": {"valence": -0.55, "conduction": 0.86}}}, "lowest held charges as the Fermi level rises through the gap of Si": {"HSE06": ["0", "−1"], "HISS": ["0", "−1"], "TASK": ["0", "−1"], "r²SCAN": ["0", "−1"]}, "charge_transition_levels": [{"charges": "+2/+1", "eV": {"HSE06": 0.17, "HISS": 0.29, "TASK": -0.41, "r²SCAN": -0.16}, "against Si": {"in the gap": ["HSE06", "HISS"], "under the valence edge": ["TASK", "r²SCAN"]}, "in_HSE06": {"both_charges_can_be_the_lowest": false, "note": "The two charges differ in their bonds, so the distortion and any relaxation energy include that rebonding, which may have a barrier.", "from the edges of Si, eV": {"over_valence": 0.17, "under_conduction": 0.96}, "from the edges of amorphous Si₃N₄, eV": {"over_valence": 1.64, "under_conduction": 2.81}, "at the fixed atoms of charge +2": {"vertical_level_eV": 0.18, "relaxation_energy_eV": 0.01}, "at the fixed atoms of charge +1": {"vertical_level_eV": -0.37}, "eV in a cell of twice the area": 0.19}}, {"charges": "+2/0", "eV": {"HSE06": -0.29, "HISS": -0.13, "TASK": -0.78, "r²SCAN": -0.52}, "against Si": {"under the valence edge": ["HSE06", "HISS", "TASK", "r²SCAN"]}, "in_HSE06": {"both_charges_can_be_the_lowest": true, "note": "The two charges differ in their bonds, so the distortion and any relaxation energy include that rebonding, which may have a barrier.", "from the edges of Si, eV": {"over_valence": -0.29, "under_conduction": 1.41}, "from the edges of amorphous Si₃N₄, eV": {"over_valence": 1.18, "under_conduction": 3.26}, "eV in a cell of twice the area": -0.27}}, {"charges": "+1/0", "eV": {"HSE06": -0.74, "HISS": -0.56, "TASK": -1.16, "r²SCAN": -0.89}, "against Si": {"under the valence edge": ["HSE06", "HISS", "TASK", "r²SCAN"]}, "in_HSE06": {"both_charges_can_be_the_lowest": false, "mass_weighted_distortion_angstrom_root_u": 4.8, "note": "The two charges differ in their bonds, so the distortion and any relaxation energy include that rebonding, which may have a barrier.", "from the edges of Si, eV": {"over_valence": -0.74, "under_conduction": 1.87}, "from the edges of amorphous Si₃N₄, eV": {"over_valence": 0.72, "under_conduction": 3.72}, "at the fixed atoms of charge +1": {"vertical_level_eV": 0.76, "relaxation_energy_eV": 1.5}, "eV in a cell of twice the area": -0.74}}, {"charges": "0/−1", "eV": {"HSE06": 0.92, "HISS": 1.09, "TASK": 0.76, "r²SCAN": 0.66}, "against Si": {"in the gap": ["HSE06", "HISS", "TASK", "r²SCAN"]}, "in_HSE06": {"both_charges_can_be_the_lowest": true, "mass_weighted_distortion_angstrom_root_u": 2.1, "from the edges of Si, eV": {"over_valence": 0.92, "under_conduction": 0.21}, "from the edges of amorphous Si₃N₄, eV": {"over_valence": 2.38, "under_conduction": 2.06}, "at the fixed atoms of charge 0": {"vertical_level_eV": 1.1, "relaxation_energy_eV": 0.19}, "at the fixed atoms of charge −1": {"vertical_level_eV": 0.74, "relaxation_energy_eV": 0.18}, "eV in a cell of twice the area": 0.86}}, {"charges": "−1/−2", "eV": {"HSE06": 1.43, "HISS": 1.75, "TASK": 1.33, "r²SCAN": 1.17}, "against Si": {"over the conduction edge": ["HSE06", "HISS", "TASK", "r²SCAN"]}, "in_HSE06": {"both_charges_can_be_the_lowest": true, "mass_weighted_distortion_angstrom_root_u": 1.6, "from the edges of Si, eV": {"over_valence": 1.43, "under_conduction": -0.31}, "from the edges of amorphous Si₃N₄, eV": {"over_valence": 2.9, "under_conduction": 1.54}, "at the fixed atoms of charge −1": {"vertical_level_eV": 1.54, "relaxation_energy_eV": 0.11}, "at the fixed atoms of charge −2": {"vertical_level_eV": 1.29, "relaxation_energy_eV": 0.15}, "eV in a cell of twice the area": 1.39}}], "U = E(q+1) + E(q−1) − 2E(q), in eV, by q": {"+1": {"HSE06": -0.91, "HISS": -0.85, "TASK": -0.75, "r²SCAN": -0.73}, "0": {"HSE06": 1.66, "HISS": 1.66, "TASK": 1.91, "r²SCAN": 1.55}, "−1": {"HSE06": 0.52, "HISS": 0.65, "TASK": 0.58, "r²SCAN": 0.51}}, "charge_states": [{"charge": "+2", "formation_energy_eV": {"HSE06": 2.37, "HISS": 2.27, "r²SCAN": 2.72}, "in_HSE06": {"net_spin_moment_mu_B": 0, "atoms": [{"atom": "Si80", "bonds_angstrom": {"Si95": 2.349, "Si68": 2.351, "Si94": 2.389}, "bond_angles_degrees": [110.1, 111.7, 116.0], "iao_charge": 0.06, "iao_charge_in_the_clean_stack": 0.01}, {"atom": "Si77", "bonds_angstrom": {"Si65": 2.341, "Si90": 2.349, "Si88": 2.379}, "bond_angles_degrees": [107.1, 109.6, 115.2], "iao_charge": -0.01, "iao_charge_in_the_clean_stack": 0.01}, {"atom": "Si78", "bonds_angstrom": {"Si66": 2.332, "Si93": 2.348, "Si85": 2.381}, "bond_angles_degrees": [108.6, 109.9, 116.7], "iao_charge": 0.04, "iao_charge_in_the_clean_stack": 0.01}, {"atom": "Si98", "bonds_angstrom": {"N149": 1.884, "Si110": 2.4, "Si119": 2.451, "Si115": 2.478}, "bond_angles_degrees": [91.5, 95.4, 104.0, 112.7, 121.4, 121.7], "iao_charge": 0.25, "iao_charge_in_the_clean_stack": -0.13}], "distances_across_the_defect_angstrom": {"Si77–Si78": 3.84, "Si80–Si77": 3.91, "Si80–Si78": 4.0, "Si80–Si98": 5.09, "Si77–Si98": 5.12, "Si78–Si98": 5.2}, "new_bonds_angstrom": {"Si98–N149": 1.88}, "largest_move_of_a_host_atom_angstrom": {"within 5 Å": 1.09, "beyond": 1.48}, "localised_orbitals": [{"eV": 0.23, "spin": "both", "filling": 0.0, "share_on_the_near_atoms": 0.68, "largest_shares": {"Si80": 0.23, "Si78": 0.2, "Si77": 0.06}}, {"eV": 0.5, "spin": "both", "filling": 0.0, "share_on_the_near_atoms": 0.67, "largest_shares": {"Si77": 0.23, "Si78": 0.12, "Si80": 0.1, "Si74": 0.04}}], "included_correction_for_periodic_images_eV": 0.22, "near_atoms_angstrom": {"Si77": [-1.9, 1.19, -1.06], "Si80": [-0.08, -2.27, -1.04], "Si78": [1.94, 1.17, -1.07], "Si98": [-0.08, -0.08, 3.55], "Si85": [3.77, 0.06, -0.03], "Si95": [1.91, -3.24, -0.25], "Si90": [-3.8, 0.01, -0.33], "Si88": [-1.86, 3.34, -0.05], "Si94": [-2.01, -3.28, -0.05], "Si93": [1.86, 3.38, -0.28], "Si68": [-0.06, -2.18, -3.39], "Si119": [0.16, 2.34, 3.28], "Si66": [1.9, 1.17, -3.41], "Si115": [2.07, -1.29, 3.27], "Si65": [-1.93, 1.18, -3.4], "Si110": [-2.19, -1.18, 3.24], "N149": [-0.32, -0.02, 5.42], "H150": [0.59, -0.3, 5.77]}}, "change of HSE06's formation energy in a cell of twice the area, eV": 0.01, "higher_forms_without_the_electronic_search": {"HSE06": [{"eV_higher": 0.27, "net_spin_moment_mu_B": 0, "new_bonds_angstrom": {"Si98–N149": 1.72, "Si98–H150": 1.63, "Si119–H150": 1.72}, "broken_bonds_angstrom": {"Si98–Si119": 3.1, "N149–H150": 2.73}}], "r²SCAN": [{"eV_higher": 0.13, "net_spin_moment_mu_B": 0, "new_bonds_angstrom": {"Si98–N149": 1.73, "Si98–H150": 1.62, "Si119–H150": 1.72}, "broken_bonds_angstrom": {"Si98–Si119": 3.11, "N149–H150": 2.72}}, {"eV_higher": 0.45, "net_spin_moment_mu_B": 0, "new_bonds_angstrom": {"Si98–N149": 1.9}}]}}, {"charge": "+1", "formation_energy_eV": {"HSE06": 2.54, "HISS": 2.56, "r²SCAN": 2.56}, "in_HSE06": {"net_spin_moment_mu_B": 1, "atoms": [{"atom": "Si80", "bonds_angstrom": {"Si68": 2.383, "Si94": 2.401, "Si95": 2.443}, "bond_angles_degrees": [99.9, 103.6, 111.6], "iao_charge": -0.02, "iao_charge_in_the_clean_stack": 0.01}, {"atom": "Si77", "bonds_angstrom": {"Si90": 2.353, "Si65": 2.37, "Si88": 2.483}, "bond_angles_degrees": [102.9, 104.6, 105.3], "iao_charge": -0.02, "iao_charge_in_the_clean_stack": 0.01}, {"atom": "Si78", "bonds_angstrom": {"Si93": 2.329, "Si66": 2.336, "Si85": 2.355}, "bond_angles_degrees": [108.9, 109.8, 115.6], "iao_charge": -0.04, "iao_charge_in_the_clean_stack": 0.01}, {"atom": "Si98", "bonds_angstrom": {"H150": 1.623, "N149": 1.73, "Si110": 2.388, "Si115": 2.425}, "bond_angles_degrees": [96.1, 101.8, 104.6, 109.0, 114.3, 129.8], "iao_charge": 0.58, "iao_charge_in_the_clean_stack": -0.13}, {"atom": "Si119", "bonds_angstrom": {"N227": 1.711, "H150": 1.717, "Si105": 2.345, "Si100": 2.403}, "bond_angles_degrees": [95.8, 99.8, 108.6, 110.1, 110.2, 129.0], "iao_charge": 0.67, "iao_charge_in_the_clean_stack": 0.47}, {"atom": "N149", "bonds_angstrom": {"Si98": 1.73, "Si175": 1.77, "Si194": 1.774}, "bond_angles_degrees": [113.6, 115.6, 122.8], "iao_charge": -1.09, "iao_charge_in_the_clean_stack": -1.03}, {"atom": "H150", "bonds_angstrom": {"Si98": 1.623, "Si119": 1.717}, "bond_angles_degrees": [137.0], "iao_charge": -0.14, "iao_charge_in_the_clean_stack": 0.25}], "distances_across_the_defect_angstrom": {"Si80–Si77": 3.17, "Si77–Si78": 3.72, "Si80–Si78": 3.86, "Si80–Si98": 4.97, "Si77–Si98": 5.18, "Si78–Si98": 5.45}, "new_bonds_angstrom": {"Si98–N149": 1.73, "Si98–H150": 1.62, "Si119–H150": 1.72}, "broken_bonds_angstrom": {"Si98–Si119": 3.11, "N149–H150": 2.73}, "largest_move_of_a_host_atom_angstrom": {"within 5 Å": 2.13, "beyond": 0.25}, "hirshfeld_spins": {"Si78": 0.48, "Si80": 0.09}, "hyperfine_couplings_MHz": [{"atom": "Si78", "isotope": "Si-29", "isotropic": -296.1, "principal_values": [-415.9, -236.5, -236.0]}, {"atom": "Si80", "isotope": "Si-29", "isotropic": -93.8, "principal_values": [-111.7, -85.6, -83.9]}, {"atom": "Si74", "isotope": "Si-29", "isotropic": -51.8, "principal_values": [-59.4, -48.5, -47.4]}, {"atom": "Si77", "isotope": "Si-29", "isotropic": -23.0, "principal_values": [-26.6, -26.1, -16.4]}], "localised_orbitals": [{"eV": -0.32, "spin": "up", "filling": 1.0, "share_on_the_near_atoms": 0.62, "largest_shares": {"Si78": 0.3, "Si80": 0.07, "Si77": 0.05}}, {"eV": 0.73, "spin": "down", "filling": 0.0, "share_on_the_near_atoms": 0.64, "largest_shares": {"Si80": 0.19, "Si78": 0.12, "Si77": 0.11, "Si88": 0.04}}, {"eV": 0.77, "spin": "up", "filling": 0.0, "share_on_the_near_atoms": 0.63, "largest_shares": {"Si77": 0.21, "Si80": 0.16, "Si88": 0.06, "Si95": 0.05}}, {"eV": 0.96, "spin": "down", "filling": 0.0, "share_on_the_near_atoms": 0.63, "largest_shares": {"Si78": 0.25, "Si77": 0.11, "Si80": 0.05, "Si90": 0.04}}], "included_correction_for_periodic_images_eV": 0.06, "near_atoms_angstrom": {"Si80": [-0.27, -1.92, -0.97], "Si77": [-1.73, 0.89, -1.0], "Si78": [1.98, 1.22, -1.04], "H150": [-0.03, 1.02, 2.93], "Si95": [1.76, -3.1, -0.28], "Si88": [-1.79, 3.2, -0.09], "Si98": [-0.08, -0.38, 3.75], "Si85": [3.8, 0.1, -0.05], "Si90": [-3.8, 0.0, -0.34], "Si94": [-2.04, -3.27, -0.08], "Si93": [1.92, 3.43, -0.32], "Si68": [-0.09, -2.16, -3.34], "Si65": [-1.91, 1.14, -3.35], "Si66": [1.93, 1.18, -3.38], "Si115": [2.11, -1.31, 3.28], "Si110": [-2.25, -1.27, 3.29], "Si119": [0.18, 2.68, 3.29], "Si105": [1.97, 3.51, 2.01], "Si100": [-1.91, 3.41, 2.36], "N149": [-0.37, -0.04, 5.42], "N227": [0.65, 2.56, 4.93], "Si175": [-0.36, 1.6, 6.08], "Si194": [-1.51, -1.17, 6.19]}}, "change of HSE06's formation energy in a cell of twice the area, eV": 0.03, "higher_forms_without_the_electronic_search": {"r²SCAN": [{"eV_higher": 0.16, "net_spin_moment_mu_B": 1, "new_bonds_angstrom": {"Si98–N149": 1.73, "Si98–H150": 1.63, "Si110–H150": 1.65}, "broken_bonds_angstrom": {"Si98–Si110": 3.07, "N149–H150": 2.63}}, {"eV_higher": 0.2, "net_spin_moment_mu_B": 1, "new_bonds_angstrom": {"Si98–N149": 1.73, "Si98–H150": 1.65, "Si115–H150": 1.63}, "broken_bonds_angstrom": {"Si98–Si115": 3.25, "N149–H150": 2.69}}, {"eV_higher": 0.4, "net_spin_moment_mu_B": 1, "new_bonds_angstrom": {"Si98–N149": 1.91}}, {"eV_higher": 1.5, "net_spin_moment_mu_B": 1}]}}, {"charge": "0", "formation_energy_eV": {"HSE06": 1.8, "HISS": 2.0, "r²SCAN": 1.67}, "in_HSE06": {"net_spin_moment_mu_B": 0, "atoms": [{"atom": "Si80", "bonds_angstrom": {"Si68": 2.387, "Si94": 2.388, "Si95": 2.469}, "bond_angles_degrees": [98.3, 102.9, 112.5], "iao_charge": -0.02, "iao_charge_in_the_clean_stack": 0.01}, {"atom": "Si77", "bonds_angstrom": {"Si90": 2.331, "Si65": 2.37, "Si88": 2.513}, "bond_angles_degrees": [102.7, 104.2, 106.1], "iao_charge": 0.0, "iao_charge_in_the_clean_stack": 0.01}, {"atom": "Si78", "bonds_angstrom": {"H150": 1.49, "Si93": 2.327, "Si85": 2.349, "Si66": 2.351}, "bond_angles_degrees": [104.6, 105.6, 108.2, 110.1, 111.3, 116.2], "iao_charge": 0.09, "iao_charge_in_the_clean_stack": 0.01}, {"atom": "Si98", "bonds_angstrom": {"N149": 1.777, "Si110": 2.411, "Si119": 2.449, "Si115": 2.452}, "bond_angles_degrees": [93.0, 97.5, 108.5, 110.8, 120.1, 121.0], "iao_charge": 0.33, "iao_charge_in_the_clean_stack": -0.13}, {"atom": "N149", "bonds_angstrom": {"Si194": 1.752, "Si175": 1.765, "Si98": 1.777}, "bond_angles_degrees": [114.4, 116.0, 118.7], "iao_charge": -1.09, "iao_charge_in_the_clean_stack": -1.03}, {"atom": "H150", "bonds_angstrom": {"Si78": 1.49}, "iao_charge": -0.09, "iao_charge_in_the_clean_stack": 0.25}], "distances_across_the_defect_angstrom": {"Si80–Si77": 3.07, "Si77–Si78": 3.85, "Si80–Si78": 3.98, "Si80–Si98": 4.99, "Si77–Si98": 5.06, "Si78–Si98": 5.33}, "new_bonds_angstrom": {"Si78–H150": 1.49, "Si98–N149": 1.78}, "broken_bonds_angstrom": {"N149–H150": 6.05}, "largest_move_of_a_host_atom_angstrom": {"within 5 Å": 5.3, "beyond": 0.24}, "localised_orbitals": [{"eV": 1.04, "spin": "both", "filling": 0.0, "share_on_the_near_atoms": 0.61, "largest_shares": {"Si77": 0.17, "Si80": 0.16, "Si88": 0.06, "Si95": 0.05}}], "included_correction_for_periodic_images_eV": 0.0, "near_atoms_angstrom": {"H150": [0.83, 0.62, -0.47], "Si80": [-0.34, -1.91, -0.97], "Si77": [-1.77, 0.81, -1.0], "Si78": [2.06, 1.25, -1.02], "Si95": [1.72, -3.08, -0.27], "Si88": [-1.78, 3.15, -0.07], "Si98": [-0.07, -0.1, 3.68], "Si90": [-3.83, -0.02, -0.33], "Si85": [3.86, 0.1, -0.04], "Si94": [-2.07, -3.29, -0.07], "Si68": [-0.11, -2.17, -3.33], "Si93": [1.96, 3.46, -0.28], "Si119": [0.17, 2.31, 3.29], "Si65": [-1.92, 1.12, -3.35], "Si66": [1.94, 1.18, -3.36], "Si115": [2.05, -1.26, 3.28], "Si110": [-2.18, -1.19, 3.26], "N149": [-0.35, -0.02, 5.43], "Si175": [-0.36, 1.61, 6.1], "Si194": [-1.48, -1.15, 6.16]}}, "change of HSE06's formation energy in a cell of twice the area, eV": 0.03, "higher_forms_without_the_electronic_search": {"r²SCAN": [{"eV_higher": 1.19, "net_spin_moment_mu_B": 0, "new_bonds_angstrom": {"Si98–N149": 1.74, "Si98–H150": 1.62, "Si119–H150": 1.72}, "broken_bonds_angstrom": {"Si98–Si119": 3.12, "N149–H150": 2.72}}, {"eV_higher": 1.69, "net_spin_moment_mu_B": 0, "new_bonds_angstrom": {"Si98–N149": 1.92}}, {"eV_higher": 2.53, "net_spin_moment_mu_B": 0}]}}, {"charge": "−1", "formation_energy_eV": {"HSE06": 2.72, "HISS": 3.1, "r²SCAN": 2.33}, "in_HSE06": {"net_spin_moment_mu_B": 1, "atoms": [{"atom": "Si80", "bonds_angstrom": {"Si68": 2.382, "Si94": 2.383, "Si95": 2.397}, "bond_angles_degrees": [99.7, 104.5, 109.2], "iao_charge": -0.16, "iao_charge_in_the_clean_stack": 0.01}, {"atom": "Si77", "bonds_angstrom": {"Si90": 2.331, "Si65": 2.362, "Si88": 2.427}, "bond_angles_degrees": [103.3, 104.9, 106.4], "iao_charge": -0.13, "iao_charge_in_the_clean_stack": 0.01}, {"atom": "Si78", "bonds_angstrom": {"H150": 1.491, "Si93": 2.326, "Si85": 2.343, "Si66": 2.351}, "bond_angles_degrees": [105.3, 107.4, 107.4, 109.5, 111.2, 115.4], "iao_charge": 0.08, "iao_charge_in_the_clean_stack": 0.01}, {"atom": "Si98", "bonds_angstrom": {"N149": 1.784, "Si110": 2.41, "Si119": 2.453, "Si115": 2.458}, "bond_angles_degrees": [93.3, 97.4, 108.5, 111.2, 119.9, 120.8], "iao_charge": 0.33, "iao_charge_in_the_clean_stack": -0.13}, {"atom": "N149", "bonds_angstrom": {"Si194": 1.751, "Si175": 1.764, "Si98": 1.784}, "bond_angles_degrees": [114.5, 115.9, 118.4], "iao_charge": -1.09, "iao_charge_in_the_clean_stack": -1.03}, {"atom": "H150", "bonds_angstrom": {"Si78": 1.491}, "iao_charge": -0.07, "iao_charge_in_the_clean_stack": 0.25}], "distances_across_the_defect_angstrom": {"Si80–Si77": 3.35, "Si77–Si78": 3.81, "Si80–Si78": 3.92, "Si80–Si98": 4.94, "Si77–Si98": 5.04, "Si78–Si98": 5.3}, "new_bonds_angstrom": {"Si78–H150": 1.49, "Si98–N149": 1.78}, "broken_bonds_angstrom": {"N149–H150": 6.06}, "largest_move_of_a_host_atom_angstrom": {"within 5 Å": 5.31, "beyond": 0.24}, "hirshfeld_spins": {"Si77": 0.25, "Si80": 0.21, "Si88": 0.06, "Si95": 0.05}, "hyperfine_couplings_MHz": [{"atom": "Si77", "isotope": "Si-29", "isotropic": -441.4, "principal_values": [-495.8, -416.1, -412.2]}, {"atom": "Si80", "isotope": "Si-29", "isotropic": -374.4, "principal_values": [-419.8, -353.3, -350.2]}, {"atom": "Si88", "isotope": "Si-29", "isotropic": -48.6, "principal_values": [-59.3, -44.3, -42.0]}, {"atom": "Si95", "isotope": "Si-29", "isotropic": -42.8, "principal_values": [-53.2, -38.6, -36.6]}], "localised_orbitals": [{"eV": 0.06, "spin": "down", "filling": 1.0, "share_on_the_near_atoms": 0.63, "largest_shares": {"Si80": 0.2, "Si77": 0.14, "H150": 0.06, "Si94": 0.05}}, {"eV": 0.81, "spin": "up", "filling": 1.0, "share_on_the_near_atoms": 0.63, "largest_shares": {"Si77": 0.18, "Si80": 0.18, "Si88": 0.05, "Si95": 0.05}}, {"eV": 1.53, "spin": "down", "filling": 0.0, "share_on_the_near_atoms": 0.49, "largest_shares": {"Si77": 0.14, "Si80": 0.12, "Si88": 0.04, "Si95": 0.04}}], "included_correction_for_periodic_images_eV": 0.09, "near_atoms_angstrom": {"H150": [0.77, 0.61, -0.5], "Si80": [-0.21, -1.98, -0.9], "Si77": [-1.78, 0.98, -0.96], "Si78": [2.02, 1.24, -1.01], "Si95": [1.77, -3.19, -0.29], "Si98": [-0.08, -0.1, 3.66], "Si88": [-1.86, 3.24, -0.09], "Si90": [-3.81, 0.02, -0.35], "Si85": [3.83, 0.1, -0.05], "Si94": [-2.01, -3.31, -0.09], "Si68": [-0.09, -2.19, -3.27], "Si93": [1.94, 3.45, -0.29], "Si119": [0.15, 2.31, 3.27], "Si65": [-1.95, 1.16, -3.31], "Si66": [1.93, 1.18, -3.36], "Si115": [2.04, -1.28, 3.26], "Si110": [-2.19, -1.19, 3.25], "N149": [-0.35, -0.02, 5.42], "Si175": [-0.36, 1.61, 6.09], "Si194": [-1.48, -1.15, 6.14]}}, "change of HSE06's formation energy in a cell of twice the area, eV": -0.02, "higher_forms_without_the_electronic_search": {"r²SCAN": [{"eV_higher": 1.35, "net_spin_moment_mu_B": 1, "new_bonds_angstrom": {"Si98–N149": 1.75, "Si98–H150": 1.61, "Si119–H150": 1.73}, "broken_bonds_angstrom": {"Si98–Si119": 3.13, "N149–H150": 2.71}}, {"eV_higher": 1.53, "net_spin_moment_mu_B": 1, "new_bonds_angstrom": {"Si98–N149": 1.74, "Si98–H150": 1.64, "Si115–H150": 1.63}, "broken_bonds_angstrom": {"Si98–Si115": 3.25, "N149–H150": 2.68}}, {"eV_higher": 1.95, "net_spin_moment_mu_B": 1, "new_bonds_angstrom": {"Si98–N149": 1.93}}, {"eV_higher": 2.1, "net_spin_moment_mu_B": 1}, {"eV_higher": 2.15, "net_spin_moment_mu_B": 1}]}}, {"charge": "−2", "formation_energy_eV": {"HSE06": 4.15, "HISS": 4.84, "r²SCAN": 3.5}, "in_HSE06": {"net_spin_moment_mu_B": 0, "atoms": [{"atom": "Si80", "bonds_angstrom": {"Si95": 2.365, "Si68": 2.389, "Si94": 2.391}, "bond_angles_degrees": [99.1, 103.9, 105.2], "iao_charge": -0.26, "iao_charge_in_the_clean_stack": 0.01}, {"atom": "Si77", "bonds_angstrom": {"Si90": 2.344, "Si65": 2.368, "Si88": 2.396}, "bond_angles_degrees": [99.2, 103.9, 105.1], "iao_charge": -0.24, "iao_charge_in_the_clean_stack": 0.01}, {"atom": "Si78", "bonds_angstrom": {"H150": 1.498, "Si93": 2.324, "Si85": 2.338, "Si66": 2.352}, "bond_angles_degrees": [104.4, 106.4, 109.0, 110.8, 111.1, 114.7], "iao_charge": 0.08, "iao_charge_in_the_clean_stack": 0.01}, {"atom": "Si98", "bonds_angstrom": {"N149": 1.79, "Si110": 2.411, "Si119": 2.456, "Si115": 2.461}, "bond_angles_degrees": [93.4, 97.3, 108.5, 111.5, 119.7, 120.6], "iao_charge": 0.33, "iao_charge_in_the_clean_stack": -0.13}, {"atom": "N149", "bonds_angstrom": {"Si194": 1.749, "Si175": 1.763, "Si98": 1.79}, "bond_angles_degrees": [114.5, 115.9, 118.2], "iao_charge": -1.09, "iao_charge_in_the_clean_stack": -1.03}, {"atom": "H150", "bonds_angstrom": {"Si78": 1.498}, "iao_charge": -0.05, "iao_charge_in_the_clean_stack": 0.25}], "distances_across_the_defect_angstrom": {"Si80–Si77": 3.4, "Si77–Si78": 3.71, "Si80–Si78": 3.83, "Si80–Si98": 4.85, "Si77–Si98": 4.97, "Si78–Si98": 5.27}, "new_bonds_angstrom": {"Si78–H150": 1.5, "Si98–N149": 1.79}, "broken_bonds_angstrom": {"N149–H150": 6.08}, "largest_move_of_a_host_atom_angstrom": {"within 5 Å": 5.34, "beyond": 0.25}, "localised_orbitals": [{"eV": 0.35, "spin": "both", "filling": 1.0, "share_on_the_near_atoms": 0.64, "largest_shares": {"Si80": 0.19, "Si77": 0.13, "H150": 0.07, "Si94": 0.05}}, {"eV": 1.33, "spin": "both", "filling": 1.0, "share_on_the_near_atoms": 0.63, "largest_shares": {"Si77": 0.18, "Si80": 0.17, "Si88": 0.05, "Si95": 0.05}}], "included_correction_for_periodic_images_eV": 0.33, "near_atoms_angstrom": {"H150": [0.69, 0.65, -0.53], "Si80": [-0.11, -1.97, -0.83], "Si77": [-1.71, 1.03, -0.9], "Si78": [1.99, 1.23, -1.01], "Si98": [-0.08, -0.11, 3.65], "Si95": [1.79, -3.27, -0.3], "Si90": [-3.77, 0.05, -0.37], "Si85": [3.8, 0.1, -0.06], "Si88": [-1.92, 3.28, -0.11], "Si94": [-1.95, -3.3, -0.1], "Si68": [-0.07, -2.2, -3.21], "Si93": [1.92, 3.45, -0.3], "Si65": [-1.96, 1.17, -3.25], "Si119": [0.15, 2.31, 3.26], "Si115": [2.04, -1.29, 3.24], "Si66": [1.92, 1.18, -3.36], "Si110": [-2.19, -1.2, 3.24], "N149": [-0.35, -0.03, 5.42], "Si175": [-0.36, 1.61, 6.08], "Si194": [-1.48, -1.15, 6.14]}}, "change of HSE06's formation energy in a cell of twice the area, eV": -0.06, "higher_forms_without_the_electronic_search": {"r²SCAN": [{"eV_higher": 1.23, "net_spin_moment_mu_B": 0, "new_bonds_angstrom": {"Si98–H150": 1.57}, "broken_bonds_angstrom": {"N149–H150": 3.84}}, {"eV_higher": 1.41, "net_spin_moment_mu_B": 0, "new_bonds_angstrom": {"Si98–N149": 1.75, "Si98–H150": 1.61, "Si119–H150": 1.73}, "broken_bonds_angstrom": {"Si98–Si119": 3.14, "N149–H150": 2.71}}, {"eV_higher": 1.59, "net_spin_moment_mu_B": 0, "new_bonds_angstrom": {"Si98–N149": 1.74, "Si98–H150": 1.64, "Si115–H150": 1.64}, "broken_bonds_angstrom": {"Si98–Si115": 3.26, "N149–H150": 2.68}}, {"eV_higher": 1.67, "net_spin_moment_mu_B": 0}, {"eV_higher": 2.1, "net_spin_moment_mu_B": 0, "new_bonds_angstrom": {"Si98–N149": 1.94}}]}}], "agreement_of_the_functionals": {"formation_energies_of_one_sign": "5 of 5"}, "run_times": ["r²SCAN relaxation in our DFT code, 86 runs (279 to 280 atoms): 68 to 1,437 s each on 16 vCPUs (AMD EPYC, AMD EPYC 9755, Intel Xeon, Intel Xeon 6975P-C, Intel Xeon Platinum 8488C).", "search of the defect's forms with the learned potential PET-MAD, 2 runs (279 atoms): 410 to 520 s each on 16 vCPUs (AMD EPYC).", "r²SCAN single point with a search for lower states in our DFT code, 11 runs (279 to 280 atoms): 126 to 1,194 s each on 16 vCPUs (AMD EPYC, Intel Xeon).", "r²SCAN rough single points on the proposed forms in our DFT code, 5 runs (279 atoms): 40 to 170 s each on 16 vCPUs (AMD EPYC, Intel Xeon, Intel Xeon 6975P-C).", "relaxations with a learned potential, and not DFT, 13 runs (279 atoms): 7 to 16 s each on one shared H100.", "HSE06 relaxation in our DFT code, 8 runs (279 to 280 atoms): 313 to 1,001 s each on 16 vCPUs (AMD EPYC, Intel Xeon, Intel Xeon 6975P-C).", "HSE06 single point with a search for lower states in our DFT code (280 atoms): 31 s on one H200.", "HSE06 single point with a search for lower states in our DFT code, 5 runs (279 atoms): 478 to 1,095 s each on 32 vCPUs (AMD EPYC, Intel Xeon).", "HISS single point with a search for lower states in our DFT code, 5 runs (279 atoms): 52 to 67 s each on one H100.", "HISS single point with a search for lower states in our DFT code (280 atoms): 64 s on one H200.", "TASK single point with a search for lower states in our DFT code, 5 runs (279 atoms): 13 to 24 s each on one H100.", "TASK single point with a search for lower states in our DFT code (280 atoms): 109 s on 16 vCPUs (AMD EPYC).", "HSE06 single point with a search for lower states in our DFT code, 7 runs (279 atoms): 34 to 87 s each on one H100.", "r²SCAN relaxation in our DFT code (280 atoms): 20 s on one H100.", "HSE06 relaxation in our DFT code (560 atoms): 37 s on one H200.", "HSE06 relaxation in our DFT code, 5 runs (559 atoms): 39 to 91 s each on one H100."]}